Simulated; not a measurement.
{"defect": "a vacancy of O", "passivant": "2 N in place of 2 O beside it", "place": "0.3 Å into the orthorhombic HfO₂ from interface 1, orthorhombic HfO₂(100) under amorphous SiO₂", "stack": "orthorhombic HfO₂(100) on amorphous SiO₂", "series": ["the passivants of one O vacancy (at O233, a vacancy of O) in a stack of orthorhombic HfO₂(100) on amorphous SiO₂, by the passivant", "2 N in place of 2 O beside it, at the vacancy that O233 leaves in a stack of orthorhombic HfO₂(100) on amorphous SiO₂, and in stacks of the same bonding, by the share of Zr among Hf and Zr"], "model": "The clean cell has 261 atoms and is 11.3 × 11.3 Å in the plane. It repeats 13 Å of orthorhombic HfO₂ and 13 Å of amorphous SiO₂, with no vacuum. The periodic stack has 13 Å of orthorhombic HfO₂(100), at its own lattice, and 13 Å of amorphous SiO₂, with two abrupt interfaces and no hydrogen. The crystal's longest axis is normal to the interfaces, so it is polarised along them, and not across them. The glass was melted and quenched between the crystal's faces, with springs to keep the crystal whole, on the learned potential NEP89, and then annealed on the learned potential PET-MAD, while a restraint kept the layers from polarising along the normal. This one was chosen from 8 that r²SCAN relaxed, by their energies, gaps, built-in fields and odd coordinations. r²SCAN aged it by keeping whichever of 210 local disturbances lowered it, and relaxed its atoms and its period. It is one model of many possible local structures.", "method": "Plane-wave PAW DFT in our DFT code, with waves that fade out about a cutoff of 510 eV and end at 561, the one k-point (¼, ¼, ¼) and 0.01 eV of Gaussian smearing. The meta-GGA r²SCAN and the screened hybrid HSE06 each relaxed all the atoms, at a fixed lattice. The learned potential PET-MAD, which knows no charge, relaxed 42 starts of the bare defect and 64 with the passivant, and proposed their forms. Rough neutral single points, and then the relaxed states' orbitals, suggested which charges could be stable with the Fermi level between about -0.6 and 6.9 eV on HSE06's scale below. No charge past ±4 was tried, nor past ±2 in a cell that differs from the clean one only by an O atom or an added H. This case is an exception, as its search went on to +6. r²SCAN relaxed the likeliest forms, and any that were built by rule, with the charge +2, +1, 0, −1 or −2 when bare and +6, +4, +3, +2, +1, 0, −1 or −2 with the passivant. In each charge that the bare defect or the passivated one held, it also relaxed any new form among the lowest two that another learned potential found from those forms and 32 or more distortions. For the bare and the passivated defect that search had two rounds, whose starts and forms are counted together, repeats included. The second had more and other distortions, and handed up to twice as many forms to r²SCAN. HSE06 relaxed the lowest of them, and further starts. Each charge's lowest state was then solved again with a free spin and a search for lower electronic states. A charge counts only if it stays at the defect, and its periodic images are removed by this study's own solution of Komsa and Pasquarello's model for layered dielectrics. The single points are only of the charges that HSE06 holds. So small a cell can't show a shallow level. A layer's band edges are calculated apart, in the same functional on a k-mesh, and lined up by the potential at its inner atoms. They are the bulk material's, and lack a thin layer's confinement, though a monolayer's are those of the lone sheet. A crystal's have r²SCAN's shift from spin–orbit coupling, which nothing else has, and a glass's lie in the tails of its bands. No energy has vibrations or temperature.", "known_errors": "Against 10 measured activation energies of H₂'s reaction with dangling bonds and of the H's loss, with zero-point terms, HSE06 was 0.35 eV off on average (16% of their size). That missed our marks, but beat predicting no change between like cases. The others' mean misses were: HISS 0.36 eV (17%), r²SCAN 0.39 eV (18%). At the Si and Ge of a channel, its barriers counted from H₂ in the gas were on average 0.33 eV too low (21%), and its energies to free an H atom 0.48 eV too high (18%). Some of the measured barriers count from H₂ dissolved in the oxide, which could move that first error by 0.1 eV (6%) either way. Those are all in Si, SiGe, SiC or SiO₂, and no other material's, passivant's or step's energy was checked. r²SCAN's anharmonic X–H stretches were on average 2.6% from 12 measured ones, some of them on free surfaces. That failed our check, as it did no better between like cases than predicting no change. Against 10 measured levels of dangling bonds at Si and SiC under SiO₂, HSE06 was 0.58 eV off on average (28% of the gap). That failed our check, as it did no better between like cases than predicting no change. On Si its +1/0 levels were on average 0.31 eV too low (28%), and its 0/−1 levels 0.13 eV too high (12%). On SiC those of a C adatom over a second-layer C, which may not be the measured centre, were 2.01 eV too high (62%). Against 46 measured levels of main-group defects in bulk crystals, placed in the middle of such stacks' channels, HSE06 gave a value for 43, and was 0.13 eV off on average (7% of the gap). That missed our marks, but beat predicting no change between like cases. Against 24 measured levels of transition metals placed likewise, HSE06 was 0.18 eV off on average (13% of the gap). That passed our check. Against 9 measured levels in insulators, which are less surely assigned, HSE06 gave a value for 7, and was 0.54 eV off on average (8% of the insulator's calculated gap), mostly too low. That missed our marks, but beat predicting no change between like cases. Against 36 measured valence offsets at insulators, HSE06 was 0.73 eV off on average (36% of their size), mostly too low. That missed our marks, but beat predicting no change between like cases. HSE06's isotropic hyperfine couplings were a median of 22% from 9 measured ones. That missed our marks, but beat predicting no change between like cases. This stack's HSE06 barrier for holes from orthorhombic HfO₂ into amorphous SiO₂, as a mean over its interfaces, is 0.52 eV (52%) under the median of 2 laboratories' measurements. A 4×4 k-mesh moved r²SCAN's formation energies of seven defects by up to 0.03 eV (about 1%) in a stack on Si that is 12 Å wide, and a Si vacancy's by 0.18 eV (about 5%) in one of 11 Å. The search for forms had one round unless the method says two, and it can miss a lower one, above all in a glass. After one round, a harder search put some charge over 0.1 eV lower in r²SCAN in 18 of 70 random defects, by 0.55 eV on average (19% of those formation energies) and up to 1.3. After two, a third round did so in 8 of 50 others, by 0.47 eV on average (23% of those formation energies) and up to 1.0. A state with fewer than two unpaired electrons had our DFT code's light search for lower electronic states, and its standard one lowered none of 180 such states. In 139 defects, VASP's r²SCAN levels on the same structures differed by 0.02 eV on average (0.8% of the first layer's HSE06 gap). In 73 cases drawn at random, a wider search from another seed found a passivated form over 0.1 eV lower in r²SCAN for 21, by up to 3.44 eV (74% of its binding energy). In 69 cases, VASP's r²SCAN binding energy on the same structures differed by 0.03 eV on average (0.5%).", "notes": ["Bare: In HSE06 these atoms have left their sites in the clean stack, by up to 1.6 Å: in charge +1, Si169. The energies and levels of such a charge include that rearrangement.", "With the passivant: In HSE06 the search found a lower electronic state for charge +4, whose energy is given without a relaxation of its own.", "With the passivant: In r²SCAN the search found a lower electronic state for charge +4, whose energy is given without a relaxation of its own.", "With the passivant: In HSE06's charge +1, 0 and −1 a neighbouring N has moved into the vacant site and left its own, which makes another defect. So a level between such a charge and another joins two different defects.", "With the passivant: In HSE06 these atoms have left their sites in the clean stack, by up to 2.5 Å: in charge +4, +3, +2, +1, 0 and −1, N263. The energies and levels of such a charge include that rearrangement."], "conventions": "Edges, levels and orbitals count from each functional's own valence edge of orthorhombic HfO₂, where that layer comes nearest to the bare defect. A built-in field makes that edge vary with depth, which moves any energy that changes the charge. A binding energy is what it takes to remove the passivant, and a reaction energy is negative where passivation gives energy off. An energy at an edge or at mid-gap has the Fermi level there in orthorhombic HfO₂, and each defect in its lowest held charge. Atoms keep their numbers in the clean stack, added ones follow those, and z runs across the layers. Each near atom is at its periodic image nearest the defect, so a bond may cross the cell's edge. An IAO charge is an atom's charge in our DFT code's intrinsic atomic orbitals.", "band_edges_eV": {"HSE06": {"orthorhombic HfO₂": {"valence": 0.0, "conduction": 6.03}, "amorphous SiO₂": {"valence": -0.56, "conduction": 6.91}}, "HISS": {"orthorhombic HfO₂": {"valence": 0.0, "conduction": 6.91}, "amorphous SiO₂": {"valence": -0.6, "conduction": 7.94}}, "TASK": {"orthorhombic HfO₂": {"valence": 0.0, "conduction": 5.81}, "amorphous SiO₂": {"valence": -0.56, "conduction": 7.94}}, "r²SCAN": {"orthorhombic HfO₂": {"valence": 0.0, "conduction": 4.89}, "amorphous SiO₂": {"valence": -0.49, "conduction": 5.87}}, "G₀W₀ from HSE06, in the bulk crystal, on HSE06's scale, with no like correction to the defect's levels": {"known_error": "G₀W₀'s edges aren't shown to be better than the hybrids'. It has no vertex terms or vibrations, its gap of Si is 1.41 eV, or 26% over the 1.12 measured at room temperature, and a start from r²SCAN made seven crystals' gaps 6 to 15% narrower.", "orthorhombic HfO₂": {"valence": -0.82, "conduction": 6.08}}}, "reaction_energy_at_mid-gap_eV": {"exchanging atoms with N₂ molecules and O₂ molecules": {"HSE06": 5.42, "HISS": 5.89, "r²SCAN": 5.0}}, "effect on the gap of orthorhombic HfO₂": {"bare, it has a deep level in the gap; with the passivant, it has a deep level in the gap, though the search didn't reach charge +6, which may be lower": ["HSE06", "HISS", "TASK", "r²SCAN"]}, "lowest_held_charges_as_the_Fermi_level_rises_through_that_gap": {"bare": {"HSE06": ["+2", "0", "−1", "−2"], "HISS": ["+2", "0", "−1", "−2"], "TASK": ["+2", "0", "−2"], "r²SCAN": ["+2", "0", "−1", "−2"]}, "passivated": {"HSE06": ["+4", "+3", "0", "−2"], "HISS": ["+4", "+3", "0", "−2"], "TASK": ["+4", "+3", "0", "−2"], "r²SCAN": ["+3", "0", "−2"]}}, "charge_transition_levels_eV": {"bare": {"+2/+1, which are never the lowest together in HSE06": {"HSE06": 4.68, "HISS": 5.34, "TASK": 4.38, "r²SCAN": 3.72}, "+2/0": {"HSE06": 3.77, "HISS": 4.46, "TASK": 3.38, "r²SCAN": 2.94}, "+1/0, which are never the lowest together in HSE06": {"HSE06": 2.86, "HISS": 3.57, "TASK": 2.38, "r²SCAN": 2.17}, "0/−1": {"HSE06": 5.04, "HISS": 5.74, "TASK": 4.66, "r²SCAN": 4.18}, "−1/−2": {"HSE06": 5.13, "HISS": 5.87, "TASK": 4.61, "r²SCAN": 4.34}}, "passivated": {"+4/+3": {"HSE06": 0.6, "HISS": 1.0, "TASK": 0.08, "r²SCAN": -0.15}, "+3/+2, which are never the lowest together in HSE06": {"HSE06": 1.9, "HISS": 2.46, "TASK": 1.36, "r²SCAN": 1.12}, "+3/0": {"HSE06": 1.82, "HISS": 2.38, "TASK": 1.12, "r²SCAN": 0.99}, "+2/+1, which are never the lowest together in HSE06": {"HSE06": 1.85, "HISS": 2.29, "TASK": 1.03, "r²SCAN": 0.87}, "+1/0, which are never the lowest together in HSE06": {"HSE06": 1.7, "HISS": 2.38, "TASK": 0.97, "r²SCAN": 0.97}, "0/−1, which are never the lowest together in HSE06": {"HSE06": 5.84, "HISS": 6.67, "TASK": 5.43, "r²SCAN": 4.92}, "0/−2": {"HSE06": 5.25, "HISS": 6.09, "TASK": 4.63, "r²SCAN": 4.41}, "−1/−2, which are never the lowest together in HSE06": {"HSE06": 4.65, "HISS": 5.51, "TASK": 3.84, "r²SCAN": 3.9}}}, "agreement_of_the_functionals": {"all_give_the_reaction_with_the_elements_one_sign": true}, "bare_at_mid-gap_in_HSE06": [{"charge": "+2", "net_spin_moment_mu_B": 0, "atoms": [{"atom": "Si169", "bonds_angstrom": {"O254": 1.568, "O214": 1.615, "O135": 1.621, "O242": 1.695}, "bond_angles_degrees": [99.1, 102.6, 103.3, 109.1, 110.6, 128.2], "iao_charge": 1.76, "iao_charge_in_the_clean_stack": 1.78}, {"atom": "Hf46", "bonds_angstrom": {"O243": 1.918, "O121": 2.0, "O225": 2.026, "O117": 2.029, "O98": 2.252, "O103": 2.535}, "iao_charge": 1.54, "iao_charge_in_the_clean_stack": 1.56}, {"atom": "Hf44", "bonds_angstrom": {"O97": 1.979, "O250": 1.992, "O126": 2.047, "O103": 2.096, "O119": 2.212, "O242": 2.496}, "iao_charge": 1.6, "iao_charge_in_the_clean_stack": 1.58}, {"atom": "Hf45", "bonds_angstrom": {"O137": 1.911, "O127": 2.049, "O100": 2.062, "O134": 2.096, "O117": 2.1, "O101": 2.214}, "iao_charge": 1.51, "iao_charge_in_the_clean_stack": 1.51}, {"atom": "O225", "bonds_angstrom": {"Si177": 1.637, "Hf46": 2.026}, "bond_angles_degrees": [120.9], "iao_charge": -0.87, "iao_charge_in_the_clean_stack": -0.85}, {"atom": "Hf50", "bonds_angstrom": {"O127": 1.945, "O119": 1.994, "O196": 2.023, "O105": 2.094, "O214": 2.165, "O242": 2.645, "O92": 2.703}, "iao_charge": 1.58, "iao_charge_in_the_clean_stack": 1.58}, {"atom": "O135", "bonds_angstrom": {"Si169": 1.621, "Si159": 1.664}, "bond_angles_degrees": [124.4], "iao_charge": -0.9, "iao_charge_in_the_clean_stack": -0.88}], "distances_across_the_defect_angstrom": {"Si169–Hf44": 3.73, "Hf46–Hf44": 4.01, "Si169–Hf46": 4.52}, "new_bonds_angstrom": {"Hf50–O92": 2.7, "O135–Si169": 1.62}, "broken_bonds_angstrom": {"Hf45–O225": 2.94, "Hf50–O135": 2.98}, "largest_move_of_a_host_atom_angstrom": {"within 5 Å": 1.04, "beyond": 0.33}, "localised_orbitals": [{"eV": 5.7, "spin": "both", "filling": 0.0, "share_on_the_near_atoms": 0.44, "largest_shares": {"Hf44": 0.19, "Hf46": 0.06, "O103": 0.04, "Hf39": 0.04}}], "included_correction_for_periodic_images_eV": 0.14}], "passivated_in_HSE06": [{"charge": "+4", "net_spin_moment_mu_B": 0, "atoms": [{"atom": "N262", "bonds_angstrom": {"Si169": 1.715, "Si154": 1.767, "Hf44": 2.246, "Hf50": 2.397}, "bond_angles_degrees": [79.9, 99.2, 110.9, 114.0, 121.5, 126.8], "iao_charge": -1.11}, {"atom": "N263", "bonds_angstrom": {"O243": 1.216, "Si177": 1.892, "Hf46": 2.415}, "bond_angles_degrees": [72.6, 110.8, 148.9], "iao_charge": -0.11}, {"atom": "Si169", "bonds_angstrom": {"O254": 1.576, "O214": 1.635, "O135": 1.671, "N262": 1.715}, "bond_angles_degrees": [97.1, 100.3, 100.7, 110.0, 116.0, 128.2], "iao_charge": 1.69, "iao_charge_in_the_clean_stack": 1.78}, {"atom": "Hf46", "bonds_angstrom": {"O121": 1.952, "O117": 2.031, "O103": 2.044, "O98": 2.098, "O83": 2.146, "O243": 2.356, "N263": 2.415}, "iao_charge": 1.48, "iao_charge_in_the_clean_stack": 1.56}, {"atom": "Hf44", "bonds_angstrom": {"O250": 1.988, "O97": 1.993, "O126": 2.099, "O103": 2.138, "N262": 2.246, "O119": 2.306}, "iao_charge": 1.57, "iao_charge_in_the_clean_stack": 1.58}], "distances_across_the_defect_angstrom": {"Si169–Hf44": 3.55, "Hf46–Hf44": 3.87, "Si169–Hf46": 4.37}, "new_bonds_angstrom": {"Hf44–N262": 2.25, "Hf46–O83": 2.15, "Hf46–N263": 2.41, "Hf50–N262": 2.4, "O135–Si169": 1.67, "Si154–N262": 1.77, "Si169–N262": 1.72, "Si177–N263": 1.89, "O243–N263": 1.22}, "largest_move_of_a_host_atom_angstrom": {"within 5 Å": 0.92, "beyond": 0.21}, "localised_orbitals": [{"eV": 1.73, "spin": "down", "filling": 0.0, "share_on_the_near_atoms": 0.92, "largest_shares": {"N263": 0.53, "O243": 0.32}}, {"eV": 1.76, "spin": "up", "filling": 0.0, "share_on_the_near_atoms": 0.93, "largest_shares": {"N263": 0.52, "O243": 0.33}}, {"eV": 4.89, "spin": "down", "filling": 0.0, "share_on_the_near_atoms": 0.57, "largest_shares": {"Hf46": 0.28, "Hf44": 0.1, "O103": 0.06, "Hf40": 0.06}}], "included_correction_for_periodic_images_eV": 0.49}, {"charge": "+3", "net_spin_moment_mu_B": 1, "atoms": [{"atom": "N262", "bonds_angstrom": {"Si169": 1.716, "Si154": 1.765, "Hf44": 2.255, "Hf50": 2.382}, "bond_angles_degrees": [80.4, 98.2, 110.8, 114.5, 121.6, 126.5], "iao_charge": -1.11}, {"atom": "N263", "bonds_angstrom": {"O243": 1.332, "Si177": 1.799, "Hf46": 2.153}, "bond_angles_degrees": [72.8, 108.3, 142.4], "iao_charge": -0.33}, {"atom": "Si169", "bonds_angstrom": {"O254": 1.575, "O214": 1.632, "O135": 1.665, "N262": 1.716}, "bond_angles_degrees": [97.8, 99.8, 101.3, 110.6, 116.1, 126.8], "iao_charge": 1.69, "iao_charge_in_the_clean_stack": 1.78}, {"atom": "Hf46", "bonds_angstrom": {"O121": 1.945, "O117": 2.008, "O103": 2.09, "O98": 2.112, "N263": 2.153, "O243": 2.171, "O83": 2.769}, "iao_charge": 1.5, "iao_charge_in_the_clean_stack": 1.56}, {"atom": "Hf44", "bonds_angstrom": {"O250": 1.997, "O97": 1.998, "O126": 2.096, "O103": 2.153, "N262": 2.255, "O119": 2.265}, "iao_charge": 1.57, "iao_charge_in_the_clean_stack": 1.58}, {"atom": "O243", "bonds_angstrom": {"N263": 1.332, "Hf46": 2.171, "Hf42": 2.273}, "bond_angles_degrees": [71.3, 102.3, 166.9], "iao_charge": -0.37, "iao_charge_in_the_clean_stack": -0.71}], "distances_across_the_defect_angstrom": {"Si169–Hf44": 3.56, "Hf46–Hf44": 3.86, "Si169–Hf46": 4.35}, "new_bonds_angstrom": {"Hf44–N262": 2.26, "Hf46–O83": 2.77, "Hf46–N263": 2.15, "Hf50–N262": 2.38, "O135–Si169": 1.66, "Si154–N262": 1.77, "Si169–N262": 1.72, "Si177–N263": 1.8, "O243–N263": 1.33}, "largest_move_of_a_host_atom_angstrom": {"within 5 Å": 0.93, "beyond": 0.2}, "hirshfeld_spins": {"N263": 0.56, "O243": 0.3}, "hyperfine_couplings_MHz": [{"atom": "O243", "isotope": "O-17", "isotropic": -42.8, "principal_values": [-153.9, 10.8, 14.8]}, {"atom": "N263", "isotope": "N-14", "isotropic": 41.6, "principal_values": [6.7, 8.5, 109.7]}, {"atom": "Hf46", "isotope": "Hf-177", "isotropic": -18.4, "principal_values": [-19.9, -18.9, -16.3]}, {"atom": "Si177", "isotope": "Si-29", "isotropic": 14.0, "principal_values": [10.5, 15.2, 16.2]}], "localised_orbitals": [{"eV": 2.95, "spin": "down", "filling": 0.0, "share_on_the_near_atoms": 0.9, "largest_shares": {"N263": 0.52, "O243": 0.27}}, {"eV": 5.28, "spin": "up", "filling": 0.0, "share_on_the_near_atoms": 0.34, "largest_shares": {"Hf46": 0.1, "Hf44": 0.08, "Hf40": 0.06, "Hf45": 0.04}}, {"eV": 5.35, "spin": "up", "filling": 0.0, "share_on_the_near_atoms": 0.42, "largest_shares": {"Hf45": 0.1, "Hf44": 0.1, "Hf50": 0.09, "Hf46": 0.07}}], "included_correction_for_periodic_images_eV": 0.28}, {"charge": "+2", "net_spin_moment_mu_B": 0, "atoms": [{"atom": "N262", "bonds_angstrom": {"Si169": 1.715, "Si154": 1.762, "Hf44": 2.264, "Hf50": 2.382}, "bond_angles_degrees": [80.4, 97.9, 110.7, 114.9, 121.4, 126.6], "iao_charge": -1.11}, {"atom": "N263", "bonds_angstrom": {"O243": 1.484, "Si177": 1.73, "Hf46": 2.049}, "bond_angles_degrees": [70.5, 99.7, 133.3], "iao_charge": -0.59}, {"atom": "Si169", "bonds_angstrom": {"O254": 1.57, "O214": 1.629, "O135": 1.665, "N262": 1.715}, "bond_angles_degrees": [97.7, 99.5, 101.4, 111.7, 116.9, 125.2], "iao_charge": 1.69, "iao_charge_in_the_clean_stack": 1.78}, {"atom": "Hf46", "bonds_angstrom": {"O121": 1.97, "O117": 2.005, "N263": 2.049, "O243": 2.091, "O98": 2.162, "O103": 2.168}, "iao_charge": 1.48, "iao_charge_in_the_clean_stack": 1.56}, {"atom": "Hf44", "bonds_angstrom": {"O250": 2.0, "O97": 2.003, "O126": 2.095, "O103": 2.152, "O119": 2.247, "N262": 2.264}, "iao_charge": 1.57, "iao_charge_in_the_clean_stack": 1.58}], "distances_across_the_defect_angstrom": {"Si169–Hf44": 3.56, "Hf46–Hf44": 3.88, "Si169–Hf46": 4.37}, "new_bonds_angstrom": {"Hf44–N262": 2.26, "Hf46–N263": 2.05, "Hf50–N262": 2.38, "O135–Si169": 1.66, "Si154–N262": 1.76, "Si169–N262": 1.72, "Si177–N263": 1.73, "O243–N263": 1.48}, "largest_move_of_a_host_atom_angstrom": {"within 5 Å": 0.94, "beyond": 0.18}, "localised_orbitals": [{"eV": -0.49, "spin": "both", "filling": 1.0, "share_on_the_near_atoms": 0.38, "largest_shares": {"N262": 0.2, "O250": 0.06, "O196": 0.04, "O137": 0.04}}, {"eV": 0.9, "spin": "both", "filling": 1.0, "share_on_the_near_atoms": 0.91, "largest_shares": {"N263": 0.55, "O243": 0.24}}, {"eV": 5.51, "spin": "both", "filling": 0.0, "share_on_the_near_atoms": 0.4, "largest_shares": {"Hf45": 0.08, "Hf44": 0.08, "Hf46": 0.07, "Hf50": 0.06}}], "included_correction_for_periodic_images_eV": 0.07}, {"charge": "+1", "net_spin_moment_mu_B": 1, "atoms": [{"atom": "N262", "bonds_angstrom": {"Si169": 1.704, "Si154": 1.734, "Hf50": 2.26, "Hf44": 2.285}, "bond_angles_degrees": [92.0, 92.8, 102.8, 116.8, 121.9, 124.2], "iao_charge": -1.1}, {"atom": "N263", "bonds_angstrom": {"Si169": 1.731, "Hf46": 2.097, "Hf44": 2.267}, "bond_angles_degrees": [92.7, 113.8, 123.2], "iao_charge": -0.72}, {"atom": "Si169", "bonds_angstrom": {"O254": 1.574, "O214": 1.63, "N262": 1.704, "N263": 1.731}, "bond_angles_degrees": [100.4, 102.1, 106.9, 109.5, 113.0, 123.3], "iao_charge": 1.64, "iao_charge_in_the_clean_stack": 1.78}, {"atom": "Hf46", "bonds_angstrom": {"O243": 1.974, "O121": 1.979, "O117": 2.015, "N263": 2.097, "O103": 2.204, "O98": 2.35}, "iao_charge": 1.5, "iao_charge_in_the_clean_stack": 1.56}, {"atom": "Hf44", "bonds_angstrom": {"O250": 2.068, "O97": 2.075, "O126": 2.098, "O119": 2.227, "O103": 2.258, "N263": 2.267, "N262": 2.285}, "iao_charge": 1.55, "iao_charge_in_the_clean_stack": 1.58}, {"atom": "Hf42", "bonds_angstrom": {"O106": 2.015, "O118": 2.073, "O130": 2.1, "O132": 2.155, "O98": 2.168, "O197": 2.253}, "iao_charge": 1.63, "iao_charge_in_the_clean_stack": 1.59}, {"atom": "O243", "bonds_angstrom": {"Si177": 1.63, "Hf46": 1.974}, "bond_angles_degrees": [133.7], "iao_charge": -0.83, "iao_charge_in_the_clean_stack": -0.71}], "distances_across_the_defect_angstrom": {"Si169–Hf44": 2.92, "Si169–Hf46": 3.37, "Hf46–Hf44": 3.66}, "new_bonds_angstrom": {"Hf44–N262": 2.29, "Hf44–N263": 2.27, "Hf46–N263": 2.1, "Hf48–O250": 2.44, "Hf50–N262": 2.26, "Si154–N262": 1.73, "Si169–N262": 1.7, "Si169–N263": 1.73, "Si177–O243": 1.63}, "broken_bonds_angstrom": {"Hf42–O243": 3.14}, "largest_move_of_a_host_atom_angstrom": {"within 5 Å": 1.08, "beyond": 0.23}, "hirshfeld_spins": {"N263": 0.71}, "hyperfine_couplings_MHz": [{"atom": "N263", "isotope": "N-14", "isotropic": 29.4, "principal_values": [-8.3, -7.5, 103.9]}, {"atom": "O103", "isotope": "O-17", "isotropic": -30.1, "principal_values": [-55.5, -17.6, -17.3]}, {"atom": "Si169", "isotope": "Si-29", "isotropic": 28.2, "principal_values": [27.2, 27.9, 29.4]}, {"atom": "Hf46", "isotope": "Hf-177", "isotropic": -17.1, "principal_values": [-19.5, -18.1, -13.5]}], "localised_orbitals": [{"eV": 0.06, "spin": "up", "filling": 1.0, "share_on_the_near_atoms": 0.79, "largest_shares": {"O135": 0.31, "N262": 0.23}}, {"eV": 0.1, "spin": "down", "filling": 1.0, "share_on_the_near_atoms": 0.84, "largest_shares": {"N262": 0.28, "O135": 0.25, "N263": 0.09, "O250": 0.05}}, {"eV": 2.73, "spin": "down", "filling": 0.0, "share_on_the_near_atoms": 0.95, "largest_shares": {"N263": 0.65}}], "included_correction_for_periodic_images_eV": 0.0}, {"charge": "0", "net_spin_moment_mu_B": 0, "atoms": [{"atom": "N262", "bonds_angstrom": {"Si169": 1.72, "Si154": 1.72, "Hf50": 2.221, "Hf44": 2.288}, "bond_angles_degrees": [87.5, 93.6, 103.4, 117.6, 123.3, 124.4], "iao_charge": -1.1}, {"atom": "N263", "bonds_angstrom": {"Si169": 1.669, "Hf46": 1.98, "Hf44": 2.126}, "bond_angles_degrees": [94.4, 111.3, 120.4], "iao_charge": -0.98}, {"atom": "Si169", "bonds_angstrom": {"O254": 1.591, "O214": 1.66, "N263": 1.669, "N262": 1.72}, "bond_angles_degrees": [99.7, 101.5, 108.0, 111.5, 114.9, 120.3], "iao_charge": 1.61, "iao_charge_in_the_clean_stack": 1.78}, {"atom": "Hf46", "bonds_angstrom": {"N263": 1.98, "O121": 1.99, "O243": 2.019, "O117": 2.043, "O103": 2.212, "O98": 2.619}, "iao_charge": 1.47, "iao_charge_in_the_clean_stack": 1.56}, {"atom": "Hf44", "bonds_angstrom": {"O250": 2.116, "O126": 2.122, "N263": 2.126, "O97": 2.173, "O119": 2.234, "O103": 2.249, "N262": 2.288}, "iao_charge": 1.52, "iao_charge_in_the_clean_stack": 1.58}, {"atom": "Hf42", "bonds_angstrom": {"O106": 2.043, "O118": 2.074, "O130": 2.11, "O98": 2.151, "O132": 2.176, "O197": 2.256}, "iao_charge": 1.64, "iao_charge_in_the_clean_stack": 1.59}, {"atom": "O243", "bonds_angstrom": {"Si177": 1.628, "Hf46": 2.019}, "bond_angles_degrees": [127.4], "iao_charge": -0.86, "iao_charge_in_the_clean_stack": -0.71}], "distances_across_the_defect_angstrom": {"Si169–Hf44": 2.8, "Si169–Hf46": 3.17, "Hf46–Hf44": 3.39}, "new_bonds_angstrom": {"Hf44–N262": 2.29, "Hf44–N263": 2.13, "Hf46–N263": 1.98, "Hf48–O250": 2.41, "Hf50–N262": 2.22, "Si154–N262": 1.72, "Si169–N262": 1.72, "Si169–N263": 1.67, "Si177–O243": 1.63}, "broken_bonds_angstrom": {"Hf42–O243": 2.95}, "largest_move_of_a_host_atom_angstrom": {"within 5 Å": 1.08, "beyond": 0.24}, "localised_orbitals": [{"eV": -0.09, "spin": "both", "filling": 1.0, "share_on_the_near_atoms": 0.65, "largest_shares": {"N262": 0.11, "O126": 0.1, "O145": 0.08, "N263": 0.07}}, {"eV": 0.52, "spin": "both", "filling": 1.0, "share_on_the_near_atoms": 0.88, "largest_shares": {"N262": 0.34, "N263": 0.19, "O135": 0.12}}, {"eV": 0.83, "spin": "both", "filling": 1.0, "share_on_the_near_atoms": 0.93, "largest_shares": {"N263": 0.59}}], "included_correction_for_periodic_images_eV": 0.0, "near_atoms_angstrom": {"N263": [-0.45, -0.76, -0.08], "Si169": [-0.51, 0.77, 0.58], "N262": [1.08, 1.34, 0.27], "Hf44": [1.3, -0.37, -1.22], "O214": [-1.37, 1.82, -0.38], "O254": [-1.12, 0.84, 2.05], "Hf46": [-1.92, -1.42, -1.23], "O103": [-0.34, -0.86, -2.68], "O119": [0.66, 1.44, -2.37], "O250": [3.1, -0.6, -0.13], "Si154": [2.24, 1.69, 1.5], "Hf50": [0.38, 3.04, -0.98], "O126": [1.49, -2.43, -1.7], "O141": [1.99, 0.5, 2.61], "O121": [-3.16, 0.1, -1.62], "O243": [-2.94, -2.47, 0.16], "O97": [2.59, -0.09, -2.96], "O135": [-0.24, 3.9, 0.79], "O117": [-1.43, -3.13, -2.22], "O145": [3.76, 1.68, 0.9], "O237": [1.88, 3.08, 2.29], "O196": [2.02, 3.91, -0.05], "Si177": [-2.39, -3.72, 1.05], "Si159": [1.19, 4.24, 1.39], "O132": [4.24, -2.89, 0.22], "O98": [-3.94, -2.17, -2.72], "O197": [5.55, -0.85, 0.32], "O118": [5.21, -0.67, -2.23], "O106": [4.22, -2.97, -2.52], "Hf42": [-5.51, -2.43, -1.28], "O130": [-5.15, -4.4, -1.94]}}, {"charge": "−1", "net_spin_moment_mu_B": 1, "atoms": [{"atom": "N262", "bonds_angstrom": {"Si154": 1.715, "Si169": 1.717, "Hf50": 2.224, "Hf44": 2.289}, "bond_angles_degrees": [87.0, 93.5, 104.2, 117.5, 122.6, 125.0], "iao_charge": -1.11}, {"atom": "N263", "bonds_angstrom": {"Si169": 1.663, "Hf46": 1.99, "Hf44": 2.125}, "bond_angles_degrees": [94.0, 112.7, 123.9], "iao_charge": -0.98}, {"atom": "Si169", "bonds_angstrom": {"O254": 1.594, "O214": 1.655, "N263": 1.663, "N262": 1.717}, "bond_angles_degrees": [99.4, 102.2, 107.5, 112.0, 114.7, 120.1], "iao_charge": 1.61, "iao_charge_in_the_clean_stack": 1.78}, {"atom": "Hf46", "bonds_angstrom": {"N263": 1.99, "O121": 2.029, "O117": 2.032, "O243": 2.124, "O103": 2.296, "O98": 2.681}, "iao_charge": 1.35, "iao_charge_in_the_clean_stack": 1.56}, {"atom": "Hf44", "bonds_angstrom": {"O250": 2.074, "N263": 2.125, "O126": 2.13, "O97": 2.197, "O103": 2.238, "O119": 2.248, "N262": 2.289}, "iao_charge": 1.51, "iao_charge_in_the_clean_stack": 1.58}, {"atom": "Si177", "bonds_angstrom": {"O232": 1.637, "O134": 1.671, "O244": 1.708, "O243": 1.825}, "bond_angles_degrees": [93.7, 94.9, 97.5, 100.7, 116.3, 153.9], "iao_charge": 1.47, "iao_charge_in_the_clean_stack": 1.78}], "distances_across_the_defect_angstrom": {"Si169–Hf44": 2.79, "Si169–Hf46": 3.23, "Hf46–Hf44": 3.43}, "new_bonds_angstrom": {"Hf44–N262": 2.29, "Hf44–N263": 2.13, "Hf46–N263": 1.99, "Hf48–O250": 2.63, "Hf50–N262": 2.22, "Si154–N262": 1.72, "Si169–N262": 1.72, "Si169–N263": 1.66, "Si177–O243": 1.82}, "largest_move_of_a_host_atom_angstrom": {"within 5 Å": 0.89, "beyond": 0.24}, "hirshfeld_spins": {"Si177": 0.31, "Hf46": 0.23, "O243": 0.11, "O244": 0.09}, "hyperfine_couplings_MHz": [{"atom": "Si177", "isotope": "Si-29", "isotropic": -457.3, "principal_values": [-516.6, -429.5, -425.7]}, {"atom": "O243", "isotope": "O-17", "isotropic": -103.9, "principal_values": [-137.2, -88.1, -86.5]}, {"atom": "O244", "isotope": "O-17", "isotropic": -103.8, "principal_values": [-129.4, -91.8, -90.2]}, {"atom": "Hf46", "isotope": "Hf-177", "isotropic": 68.6, "principal_values": [58.8, 61.7, 85.2]}], "localised_orbitals": [{"eV": 0.77, "spin": "down", "filling": 1.0, "share_on_the_near_atoms": 0.87, "largest_shares": {"N262": 0.32, "N263": 0.16, "O135": 0.14, "O250": 0.06}}, {"eV": 1.0, "spin": "up", "filling": 1.0, "share_on_the_near_atoms": 0.9, "largest_shares": {"N263": 0.56}}, {"eV": 1.1, "spin": "down", "filling": 1.0, "share_on_the_near_atoms": 0.92, "largest_shares": {"N263": 0.6}}, {"eV": 3.79, "spin": "up", "filling": 1.0, "share_on_the_near_atoms": 0.27, "largest_shares": {"Si177": 0.3, "Hf46": 0.15, "O243": 0.13, "O244": 0.11}}], "included_correction_for_periodic_images_eV": 0.09}, {"charge": "−2", "net_spin_moment_mu_B": 0, "atoms": [{"atom": "N262", "bonds_angstrom": {"Si154": 1.707, "Si169": 1.737, "Hf44": 2.187, "Hf50": 2.41}, "bond_angles_degrees": [90.2, 92.0, 106.9, 113.1, 118.6, 131.0], "iao_charge": -1.1}, {"atom": "N263", "bonds_angstrom": {"Si177": 1.671, "Hf46": 2.003, "Hf45": 2.203}, "bond_angles_degrees": [91.1, 101.6, 127.7], "iao_charge": -1.0}, {"atom": "Si169", "bonds_angstrom": {"O254": 1.619, "O214": 1.671, "N262": 1.737, "Hf46": 2.878}, "bond_angles_degrees": [97.3, 101.2, 106.3, 109.2, 111.9, 128.6], "iao_charge": 1.04, "iao_charge_in_the_clean_stack": 1.78}, {"atom": "Hf46", "bonds_angstrom": {"O243": 1.957, "N263": 2.003, "O117": 2.04, "O121": 2.17, "O103": 2.465, "Si169": 2.878}, "iao_charge": 1.31, "iao_charge_in_the_clean_stack": 1.56}, {"atom": "Hf44", "bonds_angstrom": {"O97": 2.042, "O250": 2.084, "O103": 2.103, "O126": 2.134, "N262": 2.187, "O119": 2.306}, "iao_charge": 1.46, "iao_charge_in_the_clean_stack": 1.58}, {"atom": "O98", "bonds_angstrom": {"Hf31": 2.044, "Hf37": 2.087, "Hf42": 2.253}, "bond_angles_degrees": [104.2, 127.3, 128.3], "iao_charge": -0.79, "iao_charge_in_the_clean_stack": -0.8}], "distances_across_the_defect_angstrom": {"Si169–Hf44": 2.8, "Si169–Hf46": 2.88, "Hf46–Hf44": 3.54}, "new_bonds_angstrom": {"Hf44–N262": 2.19, "Hf45–N263": 2.2, "Hf46–Si169": 2.88, "Hf46–N263": 2.0, "Hf49–O250": 2.51, "Hf50–N262": 2.41, "Si154–N262": 1.71, "Si169–N262": 1.74, "Si177–N263": 1.67}, "broken_bonds_angstrom": {"Hf46–O98": 2.98}, "largest_move_of_a_host_atom_angstrom": {"within 5 Å": 0.36, "beyond": 0.13}, "localised_orbitals": [{"eV": 0.37, "spin": "both", "filling": 1.0, "share_on_the_near_atoms": 0.55, "largest_shares": {"N262": 0.16, "N263": 0.08, "O121": 0.05, "O243": 0.05}}, {"eV": 1.08, "spin": "both", "filling": 1.0, "share_on_the_near_atoms": 0.67, "largest_shares": {"N263": 0.39, "O137": 0.13, "O134": 0.06}}, {"eV": 1.91, "spin": "both", "filling": 1.0, "share_on_the_near_atoms": 0.87, "largest_shares": {"N263": 0.45, "Si169": 0.08, "Hf46": 0.07, "O243": 0.07}}, {"eV": 2.61, "spin": "both", "filling": 1.0, "share_on_the_near_atoms": 0.92, "largest_shares": {"Si169": 0.27, "N263": 0.2, "Hf46": 0.1, "N262": 0.07}}], "included_correction_for_periodic_images_eV": 0.25}], "higher_forms_with_the_passivant": {"charge +4": {"r²SCAN": [{"eV_higher": 0.04, "net_spin_moment_mu_B": 0, "new_bonds_angstrom": {"Hf44–N262": 2.24, "Hf46–O83": 2.19, "Hf46–N263": 2.37, "Hf50–N262": 2.4, "O135–Si169": 1.68, "Si154–N262": 1.77, "Si169–N262": 1.72, "Si177–N263": 1.87, "O243–N263": 1.24}}, {"eV_higher": 1.28, "net_spin_moment_mu_B": 0, "new_bonds_angstrom": {"Hf44–N262": 2.04, "Hf46–O83": 2.23, "Hf46–N263": 2.33, "Hf48–O250": 2.44, "Hf50–O92": 2.72, "Hf50–N262": 2.18, "O135–Si169": 1.64, "Si154–O240": 1.74, "Si169–N262": 1.67, "Si177–N263": 1.85, "O243–N263": 1.26}, "broken_bonds_angstrom": {"Hf50–O135": 3.13}}]}, "charge +3": {"r²SCAN": [{"eV_higher": 1.03, "net_spin_moment_mu_B": 1, "new_bonds_angstrom": {"Hf44–N263": 2.2, "Hf46–N263": 2.21, "Hf50–N262": 2.29, "O135–N262": 1.52, "Si154–N262": 1.85, "Si169–N262": 1.76, "Si169–N263": 1.71, "Si177–O243": 1.63}, "broken_bonds_angstrom": {"Hf42–O243": 3.24}}]}, "charge +2": {"HSE06": [{"eV_higher": 0.16, "net_spin_moment_mu_B": 0, "new_bonds_angstrom": {"Hf44–N263": 2.08, "Hf46–N263": 2.05, "Hf48–O250": 2.83, "Hf50–N262": 2.28, "O135–N262": 1.49, "Si154–N262": 1.84, "Si169–N262": 1.78, "Si169–N263": 1.65, "Si177–O243": 1.63}, "broken_bonds_angstrom": {"Hf42–O243": 3.08}}], "r²SCAN": [{"eV_higher": 0.17, "net_spin_moment_mu_B": 0, "new_bonds_angstrom": {"Hf44–N263": 2.09, "Hf46–N263": 2.05, "Hf48–O250": 2.82, "Hf50–N262": 2.28, "O135–N262": 1.53, "Si154–N262": 1.84, "Si169–N262": 1.78, "Si169–N263": 1.66, "Si177–O243": 1.63}, "broken_bonds_angstrom": {"Hf42–O243": 3.02}}, {"eV_higher": 0.45, "net_spin_moment_mu_B": 0, "new_bonds_angstrom": {"Hf44–N262": 2.27, "Hf44–N263": 2.03, "Hf46–N263": 2.0, "Hf48–O250": 2.49, "Hf50–N262": 2.36, "O103–N263": 1.56, "O135–Si169": 1.67, "Si154–N262": 1.76, "Si169–N262": 1.72, "Si177–O243": 1.63}, "broken_bonds_angstrom": {"Hf42–O243": 3.36}}, {"eV_higher": 0.62, "net_spin_moment_mu_B": 2, "new_bonds_angstrom": {"Hf44–N262": 2.64, "Hf44–N263": 2.24, "Hf46–N263": 2.14, "Hf48–O250": 2.81, "Hf50–N262": 2.3, "Si154–N262": 1.77, "Si169–N262": 1.72, "Si169–N263": 1.73, "Si177–O243": 1.63}, "broken_bonds_angstrom": {"Hf42–O243": 3.17}}, {"eV_higher": 0.77, "net_spin_moment_mu_B": 0, "new_bonds_angstrom": {"Hf44–N262": 2.28, "Hf45–N263": 2.45, "Hf46–N263": 2.25, "Hf50–N262": 2.42, "O135–Si169": 1.66, "Si154–N262": 1.76, "Si169–N262": 1.71, "Si177–O243": 1.66, "Si177–N263": 1.77, "O244–N263": 1.49}}, {"eV_higher": 0.95, "net_spin_moment_mu_B": 2, "new_bonds_angstrom": {"Hf44–N262": 2.26, "Hf46–N263": 2.22, "Hf50–N262": 2.41, "O135–Si169": 1.67, "Si154–N262": 1.76, "Si169–N262": 1.72, "Si177–N263": 1.78}}]}, "charge +1": {"r²SCAN": [{"eV_higher": 0.89, "net_spin_moment_mu_B": 1, "new_bonds_angstrom": {"Hf44–N262": 2.23, "Hf45–N263": 2.46, "Hf46–N263": 2.14, "Hf50–N262": 2.51, "O135–Si169": 1.67, "Si154–N262": 1.74, "Si169–N262": 1.71, "Si177–N263": 1.73}}, {"eV_higher": 2.3, "net_spin_moment_mu_B": 1, "new_bonds_angstrom": {"Hf44–N262": 2.27, "Hf44–N263": 2.24, "Hf46–N263": 2.26, "Hf50–N262": 2.49, "O135–Si169": 1.66, "Si154–N262": 1.75, "Si169–N262": 1.71, "Si177–N263": 1.84}, "broken_bonds_angstrom": {"Hf44–O97": 3.27, "Hf44–O119": 3.33}}, {"eV_higher": 2.74, "net_spin_moment_mu_B": 1, "new_bonds_angstrom": {"Hf44–N262": 2.24, "Hf46–N263": 2.03, "Hf50–N262": 2.41, "O135–Si169": 1.67, "Si154–N262": 1.75, "Si169–N262": 1.71, "Si177–N263": 1.72, "O243–N263": 1.51}}]}, "charge 0": {"r²SCAN": [{"eV_higher": 1.63, "net_spin_moment_mu_B": 0, "new_bonds_angstrom": {"Hf44–N262": 2.24, "Hf45–N263": 2.3, "Hf46–N263": 2.02, "Hf50–N262": 2.54, "O135–Si169": 1.67, "Si154–N262": 1.74, "Si169–N262": 1.7, "Si177–N263": 1.69}}, {"eV_higher": 1.86, "net_spin_moment_mu_B": 0, "new_bonds_angstrom": {"Hf44–N262": 2.31, "Hf44–N263": 2.08, "Hf46–N263": 2.14, "Hf50–N262": 2.53, "O135–Si169": 1.67, "Si154–N262": 1.74, "Si169–N262": 1.7, "Si177–N263": 1.76}, "broken_bonds_angstrom": {"Hf44–O97": 3.44, "Hf44–O119": 3.45}}, {"eV_higher": 2.35, "net_spin_moment_mu_B": 0, "new_bonds_angstrom": {"Hf44–N262": 2.17, "Hf46–O134": 2.45, "Hf46–N263": 2.12, "Hf49–O250": 2.41, "Hf50–N262": 2.45, "Si154–N262": 1.74, "Si169–N262": 1.75, "Si169–N263": 1.75, "Si177–N263": 1.82}, "broken_bonds_angstrom": {"Hf47–O134": 3.07}}, {"eV_higher": 2.42, "net_spin_moment_mu_B": 0, "new_bonds_angstrom": {"Hf44–N262": 2.25, "Hf45–N263": 2.7, "Hf46–N263": 2.18, "Hf49–O250": 2.2, "Hf49–N263": 2.12, "Hf50–O92": 2.81, "Hf50–N262": 2.43, "O135–Si169": 1.64, "Si154–N262": 1.75, "Si169–N262": 1.71, "Si177–N263": 1.74}, "broken_bonds_angstrom": {"Hf49–O115": 4.04, "Hf49–O132": 3.19, "Hf49–O205": 4.12, "Hf50–O135": 2.98}}]}, "charge −1": {"r²SCAN": [{"eV_higher": 1.16, "net_spin_moment_mu_B": 1, "new_bonds_angstrom": {"Hf44–N262": 2.2, "Hf45–N263": 2.21, "Hf46–N263": 2.0, "Hf49–O250": 2.57, "Hf50–N262": 2.55, "O135–Si169": 1.68, "Si154–N262": 1.72, "Si169–N262": 1.69, "Si177–N263": 1.67}, "broken_bonds_angstrom": {"Hf46–O98": 3.04}}, {"eV_higher": 1.26, "net_spin_moment_mu_B": 1, "new_bonds_angstrom": {"Hf44–N262": 2.21, "Hf45–N263": 2.29, "Hf46–N263": 2.01, "Hf49–O250": 2.51, "Hf50–N262": 2.54, "Si154–N262": 1.73, "Si169–N262": 1.68, "Si177–N263": 1.69}}, {"eV_higher": 1.8, "net_spin_moment_mu_B": 1, "new_bonds_angstrom": {"Hf44–N262": 2.24, "Hf45–N263": 2.58, "Hf46–N263": 2.13, "Hf49–O250": 2.2, "Hf49–N263": 2.11, "Hf50–O92": 2.82, "Hf50–N262": 2.42, "O135–Si169": 1.65, "Si154–N262": 1.74, "Si169–N262": 1.71, "Si177–N263": 1.71}, "broken_bonds_angstrom": {"Hf49–O115": 4.14, "Hf49–O132": 3.34, "Hf49–O205": 4.3, "Hf50–O135": 2.99}}]}, "charge −2": {"r²SCAN": [{"eV_higher": 0.84, "net_spin_moment_mu_B": 0, "new_bonds_angstrom": {"Hf44–N262": 2.24, "Hf44–N263": 2.18, "Hf45–O126": 2.6, "Hf45–N263": 2.47, "Hf46–Si169": 3.03, "Hf46–N263": 2.2, "Hf49–O250": 2.48, "Hf50–N262": 2.64, "Si154–N262": 1.71, "Si169–N262": 1.73, "Si177–N263": 1.72}, "broken_bonds_angstrom": {"Hf44–O97": 3.38, "Hf44–O119": 3.58}}, {"eV_higher": 1.16, "net_spin_moment_mu_B": 0, "new_bonds_angstrom": {"Hf44–N262": 2.27, "Hf44–N263": 2.15, "Hf45–O244": 2.5, "Hf46–N263": 2.01, "Hf50–N262": 2.26, "Si154–N262": 1.71, "Si169–N262": 1.72, "Si169–N263": 1.67}}, {"eV_higher": 2.41, "net_spin_moment_mu_B": 0, "new_bonds_angstrom": {"Hf44–N262": 2.21, "Hf45–N263": 2.42, "Hf46–N263": 2.1, "Hf49–O250": 2.22, "Hf49–N263": 2.1, "Hf50–O92": 2.81, "Hf50–N262": 2.45, "O135–Si169": 1.66, "Si154–N262": 1.73, "Si169–N262": 1.7, "Si177–N263": 1.69}, "broken_bonds_angstrom": {"Hf46–O98": 3.1, "Hf49–O115": 4.08, "Hf49–O132": 3.43, "Hf49–O205": 4.27, "Hf50–O135": 3.0}}]}}, "charges_tried_and_not_held_with_the_passivant": {"r²SCAN": {"+6": "a hole lay in the stack's own filled states, wholly or in part"}}, "run_times": ["r²SCAN relaxation in our DFT code (261 atoms): 95 s on 16 vCPUs (AMD EPYC).", "search of the defect's forms with the learned potential PET-MAD, 4 runs (260 atoms): 335 to 497 s each on 16 vCPUs (AMD EPYC, Intel Xeon).", "r²SCAN single point with a search for lower states in our DFT code (261 atoms): 261 s on 16 vCPUs (AMD EPYC).", "r²SCAN rough single points on the proposed forms in our DFT code, 9 runs (260 atoms): 63 to 397 s each on 16 vCPUs (AMD EPYC, AMD EPYC 9755, Intel Xeon, Intel Xeon 6975P-C).", "r²SCAN relaxation in our DFT code, 91 runs (260 to 261 atoms): 11 to 59 s each on one H100.", "relaxations with a learned potential, and not DFT, 24 runs (260 atoms): 4 to 27 s each on one shared H100.", "r²SCAN single point with a search for lower states in our DFT code, 13 runs (260 atoms): 18 to 84 s each on one H100.", "HSE06 relaxation in our DFT code (261 atoms): 481 s on 32 vCPUs (AMD EPYC).", "HSE06 single point with a search for lower states in our DFT code (261 atoms): 63 s on one H200.", "HSE06 relaxation in our DFT code, 16 runs (260 atoms): 16 to 60 s each on one H100.", "HSE06 single point with a search for lower states in our DFT code, 12 runs (260 atoms): 53 to 129 s each on one H100.", "HISS single point with a search for lower states in our DFT code, 12 runs (260 atoms): 67 to 136 s each on one H100.", "HISS single point with a search for lower states in our DFT code (261 atoms): 75 s on one H200.", "TASK single point with a search for lower states in our DFT code, 12 runs (260 atoms): 18 to 64 s each on one H100.", "TASK single point with a search for lower states in our DFT code (261 atoms): 414 s on 16 vCPUs (AMD EPYC)."]}